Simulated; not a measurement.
{"formula": "Ti3Ru5P4", "space_group": "Pm", "property": "Mössbauer parameters", "of": {"nucleus": "99Ru"}, "method": {"name": "r²SCAN", "program": "dft", "known_error": "In our tests its isomer shifts missed 11 measured ones by 0.06 mm/s on average, of a range of 1.9."}, "notes": ["The parameters are for atoms at rest. Velocities are for the γ ray of 89.4 keV. The coupling is eQVzz, for the excited level's tabulated quadrupole moment Q of +231 mb (Stone, IAEA, INDC(NDS)-0833, 2021). A site's number counts its element's sites in the structure's order.", "The isomer shift is against Ru metal, from the density at the nucleus by a straight line that is fitted to the measured shifts of 11 sites. Four of those are complex ions, which we calculated in salts of our own choice. We haven't compared this nucleus's calculated couplings with measured ones.", "Where the asymmetry is near 1, the signs and Vzz's axis say little."], "structure": {"cell": {"a": 6.175, "b": 3.756, "c": 6.977, "beta": 90.4}, "sites": [["Ti", "1a", 0, 0, 0], ["Ti", "1a", 0.499, 0, 0.1557], ["Ti", "1b", 0.0466, 0.5, 0.6452], ["Ru", "1a", 0.3762, 0, 0.7606], ["Ru", "1a", 0.8763, 0, 0.3876], ["Ru", "1b", 0.1743, 0.5, 0.2628], ["Ru", "1b", 0.5582, 0.5, 0.4905], ["Ru", "1b", 0.6746, 0.5, 0.885], ["P", "1a", 0.2555, 0, 0.4501], ["P", "1a", 0.7503, 0, 0.6962], ["P", "1b", 0.2914, 0.5, 0.9458], ["P", "1b", 0.7907, 0.5, 0.207]], "relaxed_in": "r²SCAN", "starting_structure": "a guess, made by putting other elements into another crystal's structure, and relaxing or resizing it with learned potentials"}, "values": {"sites": {"Ru1": {"isomer_shift_mm_per_s": -0.31, "quadrupole_coupling_mm_per_s": 0.28, "Vzz_1e21_V_per_m2": 3.61, "asymmetry": 0.04, "Vzz_axis": "at 38° to its shortest bond (to P)"}, "Ru2": {"isomer_shift_mm_per_s": -0.31, "quadrupole_coupling_mm_per_s": 0.24, "Vzz_1e21_V_per_m2": 3.16, "asymmetry": 0.52, "Vzz_axis": "at 53° to its shortest bond (to P)"}, "Ru3": {"isomer_shift_mm_per_s": -0.31, "quadrupole_coupling_mm_per_s": -0.35, "Vzz_1e21_V_per_m2": -4.58, "asymmetry": 0.88, "Vzz_axis": "towards a neighbouring P"}, "Ru4": {"isomer_shift_mm_per_s": -0.67, "quadrupole_coupling_mm_per_s": 0.4, "Vzz_1e21_V_per_m2": 5.2, "asymmetry": 0.38, "Vzz_axis": "at 82° to its shortest bond (to P)"}, "Ru5": {"isomer_shift_mm_per_s": -0.31, "quadrupole_coupling_mm_per_s": 0.28, "Vzz_1e21_V_per_m2": 3.67, "asymmetry": 0.06, "Vzz_axis": "along c"}}, "mean_isomer_shift_mm_per_s": -0.38}, "ground_state": {"method": "r²SCAN", "program": "dft", "energy_above_hull_meV_per_atom": 0, "magnetic_order": "none"}, "notes_on_the_results": {"notes": ["By Löwdin's projections, Ru3's d orbitals hold 7.50 electrons, and dxy + dx²−y² − (dxz + dyz)/2 − dz² is −0.06, with z along the axis of Vzz; Ru4's d orbitals hold 7.42 electrons, and dxy + dx²−y² − (dxz + dyz)/2 − dz² is +0.09, with z along the axis of Vzz; Ru5's d orbitals hold 7.49 electrons, and dxy + dx²−y² − (dxz + dyz)/2 − dz² is +0.13, with z along the axis of Vzz. These counts move charge from anions to cations, so they compare only between sites with like neighbours, and to about 0.03 electron. A positive imbalance makes Vzz more positive, but uneven p orbitals, which aren't counted, often outweigh it."]}, "run_times": {"this_property": ["r²SCAN single point with electric field gradients, 2 runs (12 atoms): 24 s (540 k-points) and 44 s (1,176 k-points) on 16 vCPUs (AMD EPYC).", "r²SCAN single point (12 atoms, 540 k-points): 29 s on 16 vCPUs (AMD EPYC).", "Together these used 26 vCPU-minutes."]}}